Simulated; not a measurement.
{"formula": "TbB4", "space_group": "P4/mbm", "property": "the elastic constants, and the bulk, shear and Young's moduli", "method": {"name": "small strains, starting from the crystal as relaxed in r²SCAN", "program": "our DFT code", "run_in": "r²SCAN", "as_run": ["Our DFT code strained the relaxed crystal, in r²SCAN."], "in_general": "The cell is strained slightly along each independent direction, its atoms are relaxed, and the elastic constants are read from the stresses, in the ground state's own method and magnetic order. The moduli are Hill's means for a dense polycrystal at 0 K. They say how a perfect crystal gives at first, and nothing of when it yields or breaks. Our DFT code, VASP or ABINIT gives the forces and stresses, and our own scripts fit the constants to them. Outside our DFT code they also relax the atoms, and they correct VASP's stress for its cutoff.", "caveats": ["Our PAW files hold the 4f electrons of Tb in the core, as those of a trivalent ion, so its 4f moments and levels are left out unless a method treats that shell by name."]}, "notes": ["Our DFT code strained the relaxed crystal, in r²SCAN."], "structure": {"cell": {"a": 7.11, "c": 4.025}, "sites": [["Tb", "4g", 0.1821, 0.6821, 0], ["B", "4e", 0, 0, 0.2033], ["B", "4h", 0.4126, 0.9126, 0.5], ["B", "8j", 0.0387, 0.1756, 0.5]], "relaxed_in": "r²SCAN", "starting_structure": "a measured one from the Crystallography Open Database"}, "values": {"bulk_modulus_in_GPa": 186, "shear_modulus_in_GPa": 154, "Young's_modulus_in_GPa": 362}, "notes_on_the_results": {"notes": ["Elastic constants in GPa (atoms relaxed under strains of about 2%, x along a and y in the plane of a and b): C₁₁ = 466, C₁₂ = 75.7, C₁₃ = 34.6, C₃₃ = 458, C₄₄ = 118, C₆₆ = 142.", "A polycrystal, by Hill's mean: bulk modulus 186 GPa, shear modulus 154 GPa, Young's modulus 362 GPa, Poisson's ratio 0.18."]}, "run_times": {"this_calculation": ["Our DFT code, r²SCAN relaxation in a fixed cell for the elastic constants, 4 runs (20 atoms, 1,700 k-points): from 4.0 min to 7.0 min (both of those: 6 steps) on 16 vCPUs (Intel Xeon), summing to 21 min."]}}